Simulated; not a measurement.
{"formula": "Ca6SnO8", "space_group": "Fm-3m", "property": "electric field gradients and quadrupole couplings", "method": {"name": "r²SCAN", "program": "dft", "known_error": "In our tests on 74 crystals, 83 quadrupole couplings of various elements lay typically 10% from the measured ones, and within 25% four times in five, though small ones can be far off."}, "notes": ["The gradients are for atoms at rest. Vzz is the tensor's principal value of largest size. A coupling is the size of eQVzz/h, for the isotope's tabulated quadrupole moment Q (Stone, IAEA, INDC(NDS)-0833, 2021). A site's number counts its element's sites in the structure's order.", "Spin–orbit coupling is left out, which can move the gradients at and beside Sn. In our tests it moved some heavy elements' by next to nothing, and Bi's in Bi₂Se₃ by over half.", "The remaining notes are on the crystal's structure and ground state.", "The gap in r²SCAN is typically 20 to 30% too narrow, by our tests."], "values": {"sites": {"Ca": {"Vzz_1e21_V_per_m2": 2.52, "asymmetry": 0.65, "isotope": "43Ca", "quadrupole_coupling_size_MHz": 2.48, "highest_NQR_line_MHz": 0.509}, "Sn": {"Vzz_1e21_V_per_m2": 0.0}, "O1": {"Vzz_1e21_V_per_m2": 0.0}, "O2": {"Vzz_1e21_V_per_m2": 5.34, "asymmetry": 0.0, "Vzz_axis": "along ⟨100⟩ (towards a neighbouring Sn)", "isotope": "17O", "quadrupole_coupling_size_MHz": 3.3, "highest_NQR_line_MHz": 0.991}}}, "structure": {"cell": {"a": 9.522}, "sites": [["Ca", "24d", 0, 0.25, 0.25], ["Sn", "4a", 0, 0, 0], ["O", "8c", 0.25, 0.25, 0.25], ["O", "24e", 0.2208, 0, 0]], "relaxed_in": "r²SCAN", "starting_structure": "a calculated one, made by putting other elements into a structure from the Materials Project or the Crystallography Open Database and relaxing it with the learned potential PET-OMat"}, "ground_state": {"method": "r²SCAN", "program": "dft", "energy_above_hull_meV_per_atom": 14, "magnetic_order": "none"}, "notes_on_the_results": {"notes": ["By Löwdin's projections, O2's p orbital along the axis of Vzz holds 1.61 electrons, and the two across it 1.74 each on average. These counts move charge from anions to cations, so they compare only between sites with like neighbours, and to about 0.03 electron. So small an imbalance says little about the gradient."]}, "run_times": {"this_property": ["r²SCAN single point with electric field gradients (15 atoms, 6×6×6 k-mesh): 4 s on 4 vCPUs (AMD EPYC).", "r²SCAN single point (15 atoms, 6×6×6 k-mesh): 5 s on 4 vCPUs (AMD EPYC).", "Together these used 36 vCPU-seconds."]}}